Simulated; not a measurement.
{"formula": "Mn3NiIr4", "space_group": "Pmmm", "property": "surface energy and work function", "of": {"face": "(0 0 1)", "terminations": ["MnIr, with MnIr at 1.95 Å and NiIr at 3.84 Å beneath it as cut", "MnIr, with NiIr at 1.89 Å beneath it as cut"]}, "method": {"name": "r²SCAN on a slab", "program": "dft", "known_error": "In our r²SCAN tests on four faces of Fe and Ni, work functions were 0.25 to 1.0 eV too low, and Fe's mean surface energy matched measurement; other magnets' are untested."}, "notes": ["The slab was started in the crystal's magnetic order, and no other was tried at the face.", "The surface stress is rough: in our test on one face of a metal, it went from 0.8 to 1.9 N/m with the mesh and the thickness.", "The moments are sizes, for each element's outermost atoms, however deep those lie. Each is within a sphere whose radius is about 0.4 of its atom's shortest bond, so a change in that bond at the face changes the value by that alone.", "The cut breaks 29.0 Mn–Ir (2.64 to 2.66 Å), 14.5 Ir–Ir (2.72 Å) and 14.5 Mn–Mn (2.74 Å) bonds per nm², for the two new faces together.", "The slab's two sides differ, so its energy and stress are their means, and any pair of numbers is in the order of the terminations.", "The slab is bare and stoichiometric. A learned potential (PET-OMat) chose its cut and starting positions, from which r²SCAN relaxed it, with its middle held. A reconstruction may have been missed, and no other thickness was tried.", "The values leave out spin–orbit coupling.", "The remaining notes are on the crystal's structure and ground state.", "r²SCAN can give a metal moments that are too large, or that the real one lacks, and can choose the wrong order.", "r²SCAN's large moments on Mn made several metals' volumes over 5% too large in our tests."], "values": {"mean_surface_energy_J_per_m2": 2.85, "work_function_eV": [4.78, 4.98], "mean_tensile_surface_stress_averaged_over_directions_N_per_m": 1.9, "outer_atoms_move_out_from_slab_middle_A": [{"Mn": 0.05, "Ir": -0.06}, {"Mn": 0.1, "Ir": -0.11}], "moment_within_spheres_of_topmost_atoms_μB": [{"Mn": 3.88, "Ni": 0.69}, {"Mn": 3.94, "Ni": 0.08}], "their_moment_within_spheres_in_the_crystal_μB": [{"Mn": 3.41, "Ni": 0.55}, {"Mn": 3.34, "Ni": 0.55}]}, "structure": {"cell": {"a": 3.603, "b": 3.833, "c": 7.683}, "sites": [["Mn", "1a", 0, 0, 0], ["Mn", "2r", 0, 0.5, 0.2548], ["Ni", "1c", 0, 0, 0.5], ["Ir", "1f", 0.5, 0.5, 0], ["Ir", "1h", 0.5, 0.5, 0.5], ["Ir", "2s", 0.5, 0, 0.2521]], "relaxed_in": "r²SCAN", "starting_structure": "a calculated one from the Alexandria database", "slab": {"atoms": 16, "thickness_A": 15.4, "surface_cell": {"a": 3.6, "b": 3.83, "gamma": 90.0}}}, "ground_state": {"method": "r²SCAN", "program": "dft", "energy_above_hull_meV_per_atom": 15, "magnetic_order": "ferrimagnetic"}, "notes_on_the_results": {"notes": ["Another cut of this face gives 2.83 J/m², as the mean of its two sides."]}, "run_times": {"this_property": ["The learned potential PET-OMat, first guess at the structure, which DFT may not use (8 atoms): 10 s on 4 vCPUs (AMD EPYC).", "The learned potential PET-OMat, screening and relaxations of candidate slabs, 3 runs (at most 96 atoms): from 24 s (1 face) to 3.1 min (12 faces) on 16 vCPUs (AMD EPYC), summing to 4.5 min.", "r²SCAN relaxation in a fixed cell, 4 runs (spin-polarised, cell with vacuum): from 44 s (16 atoms, 100 k-points, 5 steps) to 80 s (40 atoms, 28 k-points, 5 steps) on 16 vCPUs (AMD EPYC), summing to 3.7 min.", "r²SCAN single point, 7 runs (spin-polarised): from 15 s (8 atoms, 2,025 k-points) to 99 s (40 atoms, 66 k-points, cell with vacuum) on 16 vCPUs (AMD EPYC), summing to 5.3 min.", "Together these used 3.6 vCPU-hours.", "These runs were for 4 cuts of its faces together."]}}